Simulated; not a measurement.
{"property": "adsorption energy", "adsorbate": "EtSH", "adsorbate_name": "ethanethiol", "adsorbate_formula": "C2H6S", "surface": "bare Pt(111)", "series": ["Adsorption of ethyl compounds, EtX, on bare Pt(111), changing the head group X", "Adsorption of EtSH on the close-packed faces of bare metals, changing the metal"], "definition": "The energy of the slab with one adsorbate, less those of the relaxed clean slab and the free adsorbate, so that a negative one means binding. It has no zero-point, thermal or spin–orbit term.", "method": "Plane-wave PAW DFT, with a dipole correction and Gaussian smearing of 0.2 eV, extrapolated to none. r²SCAN+rVV10 relaxed the slabs at a cutoff of 570 eV with a Γ-centred 3×3 mesh. rev-vdW-DF2 and vdW-DF2 each relaxed the lowest structure and its references again, with no search of its own (so a looser form may be lower in it) and with the slab scaled to its own lattice, at 510 eV (570 for vdW-DF2). The free adsorbate is in a box, at Γ with 0.01 eV of smearing, relaxed from a conformer that the learned potential OrbMol chose. The DFT code's cutoffs are the middle of a smooth edge, and its single points have its search for lower electronic states. The slab's runs have no spin.", "slab": "The slab was cut from the bulk crystal, with 4 atomic layers. The lowest 2 are held at the bulk's places. Its cell has 64 Pt, and one adsorbate on one side, which is 0.94 per nm².", "search": "The learned potential PET-MAD with D3 and another learned potential proposed poses from 240 starts and 48 further moves. DFT took a few steps in 10 trials, and went on to relax 4. The search was for the whole molecule, and didn't look for its reactions, whose products may lie much lower. Starts were put in contact, so a barrier may lie between the gas and a structure here.", "known_errors": "Against 16 measured energies of NH₃ and small organic molecules on Cu, Ag, Au and Pt, r²SCAN+rVV10 failed our check. It missed them by 0.22 eV on average (31% of their mean), always binding too strongly, and changes between like cases by 0.22 eV (42%). The other methods' errors in the energies were 11% in rev-vdW-DF2, 34% in vdW-DF2 and 55% in RPBE (4 cases). Against the RPA on its own structures, on Cu, Ru, Mo and TiN, r²SCAN+rVV10 bound molecules more strongly by 0.42 eV on average (44%, in 38 cases), and atoms and radicals by 0.45 eV (12%, in 17). rev-vdW-DF2 did so by 21% and 13%. In 70 random cases, two searches that were at least as thorough as this one differed by over 0.05 eV in five (by up to 1.2 eV, or about 50%), and in a sixth only one of them found a minimum with the molecule whole. So a lower structure is missed in a few per cent or more. In 25 cases, 1.3 to 2 times the area moved the energy by 0.02 eV on average (1%), and 0.19 at most. On ten metallic faces two more held layers moved CO's and O's energies by 0.06 eV on average (2%), and by 0.13 at most.", "notes": ["The energies here count from the unsheared slab, with the crystal's own stacking."], "adsorption_energy_eV": {"r²SCAN+rVV10": -1.72, "rev-vdW-DF2": -1.5, "vdW-DF2": -1.07}, "agreement": "The 3 functionals agree on the sign. They span 0.65 eV, or 38% of r²SCAN+rVV10's value.", "log10_of_the_desorption_rate_per_s": {"about": "Only an estimate, which takes the binding energy for the barrier. Its prefactor of 1e16 per second is assumed, and could be off by two or three powers of ten. Each 0.1 eV of error in the energy is about another, and r²SCAN+rVV10 mostly binds too strongly, so the true rate is probably higher, and may lie outside the range. A reaction may come first.", "150 °C": {"r²SCAN+rVV10": -4, "range_over_the_functionals": [-4, 3]}, "300 °C": {"r²SCAN+rVV10": 1, "range_over_the_functionals": [1, 7]}}, "in_r²SCAN+rVV10": {"geometry": {"about": "A bond here is a distance within 0.4 Å of the sum of two covalent radii, or 0.3 Å with H.", "binding": "Its S is bonded to 1 Pt of the surface.", "bonds_to_the_surface": {"adsorbate S (which had bonds to 1 C and 1 H) to surface Pt": {"ang": [2.27], "bond_index_ICOBI": [0.5]}}, "height_of_its_lowest_S_over_the_outermost_Pt_ang": 2.4, "its_most_changed_bonds_free_and_adsorbed_ang": {"S–C": [[1.822, 1.838]], "S–H": [[1.343, 1.354]], "C–H": [[1.09, 1.1], [1.091, 1.094], [1.09, 1.093], [1.093, 1.091]]}, "angles_free_and_adsorbed_deg": {"at its bonded S": [[96.6], [95.8]]}, "largest_move_in_the_slab_but_for_H_ang": {"Pt": 0.14}, "shortest_distance_to_its_periodic_images_ang": 6.9}, "parts_of_the_energy_eV": {"straining_the_slab": 0.09, "straining_the_adsorbate": 0.05, "joining_the_two_in_those_shapes": -1.86}, "rVV10's_term_within_the_whole_eV": -0.42, "bader_charges_e": {"net_on_the_adsorbate's_atoms": 0.33, "at_its_closest_bonds_before_and_after": {"adsorbate S (which had bonds to 1 C and 1 H)": [0.0, 0.18], "surface Pt": [-0.05, 0.01]}}, "dipole_of_the_free_adsorbate_debye": 1.72, "work_function_clean_and_covered_eV": [5.82, 4.63], "d_band_centre_of_the_clean_site_from_the_fermi_level_eV": {"Pt": -2.36}, "structure": {"about": "In Å, from the slab's nearest atom, with z along the outward normal.", "cell_ang": [[11.102, 0.0, 0.0], [-5.551, 9.615, 0.0], [0.0, 0.0, 28.0]], "adsorbate": ["C 2.36 0.29 3.24", "C 1.06 1.02 3.07", "S -0.20 -0.05 2.26", "H 3.09 0.94 3.72", "H 2.25 -0.62 3.83", "H 2.79 0.00 2.26", "H 0.61 1.29 4.03", "H 1.16 1.93 2.46", "H -1.24 0.81 2.42"], "nearest_atoms_of_the_slab": ["Pt 0.00 0.00 0.00", "Pt 2.81 -0.01 -0.15", "Pt 1.40 2.43 -0.15", "Pt -1.41 2.43 -0.15", "Pt -2.82 0.00 -0.15", "Pt -1.41 -2.44 -0.15", "Pt 5.55 0.00 -0.14", "Pt 4.16 2.41 -0.14", "Pt 4.16 -2.41 -0.14", "Pt 1.40 -2.44 -0.15"]}}, "as_the_other_functionals_relaxed_it": {"rev-vdW-DF2": {"lattice_longer_by_percent": 0.7, "bond_from_its_S_to_Pt_ang": 2.3}, "vdW-DF2": {"lattice_longer_by_percent": 4.9, "bond_from_its_S_to_Pt_ang": 2.39}}, "orbital_levels_from_the_vacuum_eV": {"about": "An empty level within 1.2 eV of the vacuum is left out.", "r²SCAN+rVV10": {"free_adsorbate": {"highest_filled": -5.78}}}, "runs_below": "They are those on the slab with its adsorbate, and any that ran out of memory. The references' had like inputs, and are left out with their warnings. The first steps were stopped after six on purpose, which the DFT code can call a failure.", "run_times": ["relaxations with a learned potential, and not DFT (73 atoms): 13 s on one shared H100.", "search for poses with the learned potential PET-MAD-S 1.6.0 and D3 (73 atoms): 717 s on 16 vCPUs (AMD EPYC).", "r²SCAN+rVV10 first steps from several poses in the DFT code, 3 runs (73 atoms): 1,029 to 2,132 s each on 8 vCPUs (AMD EPYC).", "r²SCAN+rVV10 relaxation, 4 runs (73 atoms): 266 to 853 s each on 8 vCPUs (AMD EPYC, Intel Xeon).", "r²SCAN+rVV10 single point, 2 runs (73 atoms): 544 to 1,075 s each on 8 vCPUs (AMD EPYC).", "rev-vdW-DF2 relaxation (73 atoms): 272 s on 8 vCPUs (AMD EPYC).", "rev-vdW-DF2 single point (73 atoms): 167 s on 8 vCPUs (AMD EPYC).", "vdW-DF2 relaxation (73 atoms): 467 s on 8 vCPUs (AMD EPYC).", "vdW-DF2 single point (73 atoms): 119 s on 16 vCPUs (AMD EPYC)."]}